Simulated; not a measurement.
{"formula": "BaPbO3", "space_group": "Imma", "property": "electric field gradients and quadrupole couplings", "method": {"name": "r²SCAN", "program": "dft", "known_error": "In our tests on 74 crystals, 83 quadrupole couplings of various elements lay typically 10% from the measured ones, and within 25% four times in five, though small ones can be far off."}, "notes": ["The gradients are for atoms at rest. Vzz is the tensor's principal value of largest size. A coupling is the size of eQVzz/h, for the isotope's tabulated quadrupole moment Q (Stone, IAEA, INDC(NDS)-0833, 2021). A site's number counts its element's sites in the structure's order.", "Spin–orbit coupling is left out, which can move the gradients at and beside Pb. In our tests it moved some heavy elements' by next to nothing, and Bi's in Bi₂Se₃ by over half.", "We haven't compared a gradient at Pb with measurement, so the known error doesn't cover it."], "caution": "Some of these results are doubtful; see the notes after them.", "structure": {"cell": {"a": 6.047, "b": 8.537, "c": 6.118}, "sites": [["Ba", "4e", 0, 0.25, 0.4953], ["Pb", "4a", 0, 0, 0], ["O", "4e", 0, 0.25, 0.9352], ["O", "8g", 0.25, 0.036, 0.25]], "relaxed_in": "r²SCAN", "starting_structure": "a measured one from the Crystallography Open Database"}, "values": {"sites": {"Ba": {"Vzz_1e21_V_per_m2": -5.14, "asymmetry": 0.64, "isotope": "137Ba", "quadrupole_coupling_size_MHz": 29.3, "highest_NQR_line_MHz": 15.6}, "Pb": {"Vzz_1e21_V_per_m2": -1.73, "asymmetry": 0.97}, "O1": {"Vzz_1e21_V_per_m2": 12.5, "asymmetry": 0.09, "Vzz_axis": "along b (towards a neighbouring Pb)", "isotope": "17O", "quadrupole_coupling_size_MHz": 7.75, "highest_NQR_line_MHz": 2.32}, "O2": {"Vzz_1e21_V_per_m2": 12.7, "asymmetry": 0.09, "Vzz_axis": "towards a neighbouring Pb", "isotope": "17O", "quadrupole_coupling_size_MHz": 7.87, "highest_NQR_line_MHz": 2.36}}}, "ground_state": {"method": "r²SCAN", "program": "dft", "energy_above_hull_meV_per_atom": 0, "magnetic_order": "none"}, "notes_on_the_results": {"notes": ["By Löwdin's projections, O1's p orbital along the axis of Vzz holds 1.45 electrons, and the two across it 1.77 each on average; O2's p orbital along the axis of Vzz holds 1.45 electrons, and the two across it 1.77 each on average. These counts move charge from anions to cations, so they compare only between sites with like neighbours, and to about 0.03 electron. In our tests such counts followed large changes of a gradient, but not always those of about 10%.", "Where the asymmetry is near 1, Vzz's sign and axis say little.", "The remaining notes are on the crystal's structure and ground state.", "In r²SCAN, a gap as narrow as this crystal's is often half the real one, or less."]}, "run_times": {"this_property": ["r²SCAN single point with electric field gradients (10 atoms, 6×6×6 k-mesh): 7 s on 4 vCPUs (AMD EPYC).", "r²SCAN single point (10 atoms, 6×6×6 k-mesh): 12 s on 4 vCPUs (AMD EPYC).", "Together these used 76 vCPU-seconds."]}}